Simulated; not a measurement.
{"formula": "CuAlTe2", "space_group": "I-42d", "property": "the band gap in LAK, TASK, mTASK or HLE17, semilocal stand-ins for a hybrid", "method": {"name": "a meta-GGA made for gaps, starting from the crystal as relaxed in r²SCAN+rVV10", "program": "VASP 6.6.1", "settings": {"functional": "HLE17"}, "run_in": "HLE17", "in_general": "Each meta-GGA is self-consistent on the ground state's structure and magnetic order, without spin–orbit coupling. In our tests against measured gaps, mean errors for s–p semiconductors and wide-gap insulators were: TASK +0.1 and −0.5 eV, mTASK +0.4 and +0.5, LAK −0.2 and −2.4, HLE17 −0.3 and −1.7, and r²SCAN −0.6 and −2.5. All were low for oxides with empty d shells, and TASK averaged −0.7 in oxides and fluorides. VASP gives the levels, and our own scripts find the band edges. Any check in GPAW calls Libxc through a wrapper of our own for LAK and HLE17, and makes some of its PAW files afresh.", "caveats": ["HLE17's authors scaled its exchange and correlation empirically, partly to match semiconductors' measured band gaps, and this crystal may have been among those used."]}, "values": {"band_gap_in_HLE17_in_eV": 1.75, "excess_of_the_least_direct_gap_over_the_band_gap_in_HLE17_in_eV": 0}, "structure": {"cell": {"a": 6.014, "c": 11.955}, "sites": [["Cu", "4a", 0, 0, 0], ["Al", "4b", 0, 0, 0.5], ["Te", "8d", 0.2408, 0.25, 0.125]], "relaxed_in": "r²SCAN+rVV10", "starting_structure": "a calculated one from the Materials Project"}, "notes_on_the_results": {"notes": ["Band gap in HLE17, by VASP, on the structure that r²SCAN+rVV10 gave: 1.75 eV, direct, at Γ.", "Band gap in r²SCAN+rVV10 itself, by our DFT code in the ground state: 1.70 eV, direct, at Γ."]}, "run_times": {"this_calculation": ["VASP, HLE17 ground state and band-edge search (8 atoms, 75 k-points): 4.5 min on 16 vCPUs (AMD EPYC)."]}}